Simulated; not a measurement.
{"material": "amorphous Zr₉₀Ge₅Te₅ oxide", "nominal_atomic_percent": {"Ge": 1.67, "O": 66.67, "Te": 1.67, "Zr": 30.0}, "how_its_cells_were_made": "The learned potential PET-MAD-S 1.6 cooled 6 melts of about 100 atoms (starting temperature 3800 to 4100 K) at 83 to 90 K/ps, with its pressure corrected to DFT's, to 45% of their starting temperature, and then to 300 K in a few ps. VASP, in r²SCAN+rVV10 without spin, then relaxed each glass's atoms and volume at 0 K. Springs kept the hot anions from pairing. So fast a quench leaves more disorder than a real glass has, and the composition may really crystallise or unmix.", "cell": "Number 1 of 6. One cell's values scatter about the glass's.", "atoms_in_the_cell": {"Ge": 2, "O": 68, "Te": 2, "Zr": 30}, "structure": {"method": "A learned potential's quench, last relaxed in r²SCAN+rVV10 by our DFT code.", "cubic_cell_side_angstrom": 11.047, "positions_angstrom": {"Ge": [[4.32, 10.72, 7.91], [7.2, 1.33, 7.83]], "O": [[10.73, 3.29, 8.02], [0.94, 5.63, 2.93], [4.93, 2.88, 4.15], [10.0, 1.42, 9.99], [0.41, 3.24, 5.52], [6.82, 5.55, 9.19], [8.21, 1.0, 6.42], [10.25, 6.16, 5.02], [0.93, 9.51, 6.67], [1.82, 4.34, 9.09], [7.5, 9.26, 5.9], [5.5, 1.64, 7.57], [4.67, 7.11, 10.01], [9.93, 9.61, 9.97], [2.19, 2.24, 7.61], [9.23, 5.1, 9.18], [2.73, 0.18, 1.7], [7.33, 8.17, 9.86], [2.53, 3.35, 1.97], [8.07, 2.28, 3.27], [8.01, 1.83, 0.45], [3.38, 7.09, 7.71], [7.13, 9.91, 0.87], [7.58, 11.01, 8.93], [10.93, 3.85, 10.68], [4.17, 0.68, 9.35], [8.72, 4.02, 5.84], [6.91, 7.03, 1.07], [9.58, 9.48, 7.44], [3.43, 11.03, 6.42], [6.03, 4.64, 6.86], [10.33, 0.98, 4.69], [9.71, 10.12, 1.3], [8.04, 2.81, 8.33], [4.97, 6.17, 4.51], [2.22, 1.8, 4.18], [2.89, 9.57, 8.33], [10.22, 8.7, 4.89], [4.45, 4.27, 9.81], [0.7, 7.83, 8.64], [2.7, 2.37, 10.47], [6.33, 7.17, 7.3], [4.61, 8.22, 1.95], [4.26, 8.67, 4.91], [10.1, 6.92, 10.81], [7.61, 6.22, 5.34], [1.36, 8.52, 2.19], [4.3, 5.36, 1.37], [2.03, 10.02, 4.49], [8.89, 7.13, 7.59], [4.03, 9.48, 10.69], [10.57, 3.06, 2.9], [3.73, 4.3, 7.29], [7.95, 4.43, 0.45], [8.44, 10.58, 3.65], [5.18, 2.36, 1.37], [11.01, 0.71, 7.06], [4.66, 11.02, 3.33], [0.34, 5.73, 7.4], [1.5, 7.35, 5.42], [6.85, 7.95, 3.49], [1.28, 0.45, 9.53], [1.94, 6.29, 10.69], [6.78, 4.79, 2.92], [2.6, 4.52, 5.07], [1.49, 9.32, 10.62], [5.61, 9.61, 7.72], [9.79, 7.75, 2.34]], "Te": [[8.79, 5.2, 4.3], [9.68, 1.4, 2.9]], "Zr": [[9.25, 10.32, 5.55], [10.91, 8.61, 0.66], [6.09, 7.88, 5.34], [3.9, 1.75, 2.83], [1.6, 4.23, 6.9], [1.33, 3.79, 3.56], [7.61, 8.85, 7.98], [3.9, 2.68, 8.68], [8.1, 6.32, 10.58], [0.44, 7.42, 3.6], [4.93, 5.82, 8.36], [2.83, 7.93, 9.66], [0.82, 2.4, 9.44], [2.97, 4.48, 0.25], [10.72, 7.61, 6.67], [8.19, 9.05, 2.45], [5.71, 8.54, 0.16], [0.34, 9.97, 8.61], [4.64, 4.37, 5.34], [0.23, 5.7, 9.47], [1.64, 0.6, 5.66], [8.65, 11.02, 10.77], [7.85, 5.37, 7.41], [6.92, 3.13, 1.78], [2.78, 0.02, 10.79], [3.39, 9.6, 3.01], [5.53, 6.36, 2.52], [9.89, 2.37, 6.51], [9.02, 3.23, 10.18], [2.76, 8.65, 6.29]]}}, "density": {"method": "The volume that VASP's r²SCAN+rVV10 gave after the learned potential's quench.", "known_error": "It was 4% from the measured density (root mean square) in 45 oxide glasses and dense films.", "g_per_cm3": 5.2}, "thermal_conductivity": {"method": "Calculated by the harmonic theory of Allen and Feldman, in r²SCAN+rVV10 without spin, by our plane-wave PAW DFT code. That relaxed the cell's atoms again at its volume, to 0.003 eV/Å, and found its force constants by perturbation theory, at 500 eV and Γ. They were interpolated to 4×4×4 wavevectors, with the long-ranged forces of the Born charges. A mode's diffusivity sums its couplings to the others by the heat flux, and we gave that sum's delta function a Gaussian's standard deviation of 1.1 meV, which is four spacings of the lower half of the modes. The modes have Bose–Einstein statistics, and the structure is frozen at every temperature. Anharmonicity, the long free paths of sound waves, any electrons' heat and a film's interfaces are left out.", "known_error": "It usually reads low, and it failed its check on films. For about 55 bulk oxide glasses at room temperature, it gave a median 0.8 of the measured value, and 0.65 to 1.1 for eight in ten. About a quarter of those were measured as diffusivities, which we multiplied by our own heat capacities. For 19 oxide and nitride films the median was 0.8 too, but that range was 0.5 to 1.6, and it predicted the changes between one laboratory's films no better than assuming none. In–Zn and In–Ga–Zn oxides read 0.45 to 0.75, and no oxide of Hf or Zr could be checked. Other temperatures are nearly unchecked, and the cold values can be much lower still, as Si₃N₄'s was at 100 K.", "cautions": ["Some of these results are doubtful; see the notes after them."], "at_300_k_w_per_m_k": 0.928, "along_x_y_and_z_at_300_k_w_per_m_k": [0.986, 0.97, 0.829], "by_temperature_w_per_m_k": {"100 K": 0.453, "150 K": 0.639, "200 K": 0.771, "250 K": 0.863, "300 K": 0.928, "400 K": 1.01, "500 K": 1.05, "600 K": 1.08}, "notes_on_the_results": {"cautions": ["In this cell, some interpolated modes away from Γ are imaginary, and are left out."]}}, "dielectric_response": {"method": "Perturbation theory in r²SCAN+rVV10 by our DFT code, on a shifted 2×2×2 mesh, with the ions' part from the harmonic modes at Γ. One soft mode can dominate that part in a cell.", "known_error": "These weren't themselves checked against measurements. In 356 oxide cells both constants were a median 2% above those of a method in VASP, whose static constant erred by about 25% against measured oxides. That one was 1.6 to 1.8 times too high for five of nine films with much La or Zr, and only 0.4 to 0.6 of the four highest measured constants, those of Nb₂O₅, SrTa₂O₆, LaLuO₃ and a bismuth borate.", "electronic_dielectric_constant": 4.44, "static_dielectric_constant": 27.6, "mean_born_charges_e": {"Ge": 3.79, "O": -2.49, "Te": 4.07, "Zr": 5.13}}, "run_times": ["r²SCAN+rVV10 relaxation, perturbation theory with a field and Allen–Feldman sums in our DFT code (102 atoms): 666 s on 16 vCPUs (Intel Xeon)."]}